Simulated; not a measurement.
{"material": "A free film of wurtzite (P6₃mc) ZnO with (0001) faces, 6 layers of cations thick, in a 2×2 cell, at its crystal's own lattice, with 4 × (NH2⁻ added on the polarisation's positive face and H⁺ added on its negative one) in the cell", "series": ["A free film of a compound in the phase wurtzite (P6₃mc) with (0001) faces, 6 layers of cations thick, in a 2×2 cell, at its crystal's own lattice, with 4 × (NH2⁻ added on the polarisation's positive face and H⁺ added on its negative one) in the cell. What changes is the compound.", "A free film of wurtzite (P6₃mc) ZnO with (0001) faces, 6 layers of cations thick, in a 2×2 cell, at its crystal's own lattice. What changes is what cancels the polarisation's bound charge.", "A free film of wurtzite (P6₃mc) ZnO with (0001) faces, 6 layers of cations thick, in a 2×2 cell, at its crystal's own lattice, with n × (NH2⁻ added on the polarisation's positive face and H⁺ added on its negative one) in the cell. What changes is the number n."], "method": "Plane-wave PAW DFT in VASP 6.6.1, with static nuclei and a 600 eV cutoff, on a neutral periodic film of Zn24O24H12N4 with 14 Å of vacuum and a dipole correction. It was cut from the crystal's r²SCAN+rVV10 structure (indexed on a cell of 3.231, 3.231 and 5.200 Å at 90.0°, 90.0° and 120.0°), with a face of 6.461 × 6.461 Å at 60.0°. Energies are on a 3×3 k-mesh. Levels are on a 3×3 one with Γ, which can miss a band's edge, and so are HSE06's energies, as differences from r²SCAN+rVV10's. One-shot HSE06 is HSE06's energy and levels on r²SCAN+rVV10's orbitals, without self-consistency. There is no vibrational energy, substrate or electrode. The learned potential PET-MAD, with an electrostatic term of ours, relaxed 1778 arrangements of a face on 1 cut of the crystal, with the inside held, and then 42 whole films. With its steps, r²SCAN+rVV10 relaxed 6 structures, and this is the lowest that keeps the phase. The others ended +0.00, +0.00, +0.00, +1.66 and +1.67 eV from it. One that only DFT keeps may have little or no barrier against leaving its phase. No larger cell was searched, and no other phase unless the film fell into it. Its cations were cut only as they can be in the face's smallest cell. Every atom was free, with no symmetry. The other functionals' values are single points on that structure and on its crystal's. By our own marks, a film keeps its phase if at most a twentieth of its middle layers' bonds break, as few are new, and as vectors they lie within 0.28 Å of the crystal's on average. A bond that moves by over 1.2 Å counts as broken.", "known_errors": ["We have no measured energy for this sort of ending.", "The crystals' ionisation energies in HSE06, one-shot or self-consistent, against 9 from photoemission on oxides and GaN: 7% off on average (our mark is 10%), and 3 are too large in size; the changes between them are 71% off (mark 50%), and 24 of 27 go the right way. This missed our marks.", "A search with twice the effort, from another seed, found a lower form, by over 0.02 J/m², in 3 of 34 films with an ending or moved ions that keep their phase. The largest gain was 0.09 J/m², or 8% of their mean surface energy.", "The records give the forms so found, but a film with no such start may have missed as much.", "With hydrogen on the faces, the levels depend on which of several nearly tied arrangements is lowest. In 33 of our first 94 watered films with several forms, those within 0.1 eV of each other differed by over 0.5 eV in the vacuum's step, and by up to 1.9 eV, or 30% of an ionisation energy.", "In PBEsol, Quantum ESPRESSO's energies for each area differ from VASP's by 1.1% on average, in 82 of our bare films.", "On average over the 27 of our bare ZnO films that had both, one-shot HSE06 differs from self-consistent HSE06 by 0.4% in the energy for each area, +0.32 eV (+5.0%) in the ionisation energy and +0.09 eV (+3.4%) in the gap."], "doubts": ["Some of these results are doubtful; see the notes after them."], "thickness_at_the_crystal's_density_nm": 1.56, "r²SCAN+rVV10_phase": "Of the 48 bonds that its middle has as cut, it has broken 0, and it has made 0 new. As vectors they lie 0.04 Å from the crystal's. The coordination there is 4.0. So it keeps its phase.", "energies": {"about": "The film's energy over that of its crystal and the gases, for the area of its two faces, so it's their mean. The cell takes up 4 NH3, as free molecules at 0 K.", "excess_energy_J_per_m2": {"r²SCAN+rVV10": 1.132, "r²SCAN": 1.082, "PBEsol": 0.838, "LDA": 0.744, "one-shot HSE06": 1.054, "spread_as_percent_of_the_main_value": 34}, "the_compound's_usual_phase": "wurtzite (P6₃mc)", "the_film's_energy_over_that_phase's_crystal_and_the_gases_meV_per_cation": {"r²SCAN+rVV10": 212.9, "r²SCAN": 203.6, "PBEsol": 157.7, "LDA": 140.0, "one-shot HSE06": 198.3}, "energy_of_the_change_from_the_bare_film_eV": {"for": "each pair of charges", "r²SCAN+rVV10": -0.97, "r²SCAN": -0.867, "PBEsol": -0.922, "LDA": -1.036, "methods_agree_on_the_sign": "yes"}}, "r²SCAN+rVV10_stress": {"about": "The film's stress beyond its crystal's, as the mean of its two faces. It's positive where a face would shrink, and x is along the cell's first axis.", "excess_stress_N_per_m": {"xx": 0.91, "yy": 1.02, "xy": 0.01}}, "r²SCAN+rVV10_polarisation": {"the_crystal's_bound_charge_by_formal_charges": "1.92 e on each face of the cell (85 μC/cm²), positive on the top", "opposite_charge_of_the_moved_ions_e": 4, "cations'_mean_shift_against_the_anions_along_x_y_and_the_normal_A": {"in_the_crystal": [0.0, 0.0, 0.624], "in_the_film's_middle": [0.0, 0.0, 0.644]}, "about_that_shift": "The film's is the crystal's, plus the mean change in each middle cation's offset from the centre of the 5 anions that are its nearest in the unstrained crystal.", "that_shift_in_the_middle_along_the_crystal's_as_percent_of_it": 103}, "levels_eV": {"the_top's_vacuum_over_the_bottom's": {"r²SCAN+rVV10": -0.12, "r²SCAN": -0.11, "PBEsol": -0.09, "LDA": -0.06}, "about_the_edges": "Against the vacuum beside each face. The film's own edges are its last filled and first empty levels, wherever in the film they lie. The crystal's edges are those of the bulk, placed by the mean potential at the middle layers' cations, so they leave out surface states and confinement.", "the_film's_own_edges": {"r²SCAN+rVV10": {"top": {"ionisation_energy": 3.32, "electron_affinity": 2.43}, "bottom": {"ionisation_energy": 3.44, "electron_affinity": 2.55}, "gap": 0.89}, "one-shot HSE06": {"top": {"ionisation_energy": 4.24, "electron_affinity": 2.15}, "bottom": {"ionisation_energy": 4.35, "electron_affinity": 2.27}, "gap": 2.08}}, "the_crystal's_edges": {"r²SCAN+rVV10": {"top": {"ionisation_energy": 4.1, "electron_affinity": 2.91}, "bottom": {"ionisation_energy": 4.21, "electron_affinity": 3.03}, "gap": 1.18}, "one-shot HSE06": {"top": {"ionisation_energy": 5.16, "electron_affinity": 2.58}, "bottom": {"ionisation_energy": 5.28, "electron_affinity": 2.69}, "gap": 2.58}}, "a_triplet's_energy_over_this_state_in_r²SCAN+rVV10": "about 2.4. "}, "r²SCAN+rVV10_structure": {"about": "Coordinations are Hoppe's effective ones, with their weighted bond lengths. An anion's charge is Bader's, with its hydrogens'. A face's anions are those down to 1.2 Å under its outer layer of cations.", "space_group_within_0.05_A": "P1", "its_cut_leaves_two_like_faces": false, "the_crystal": {"coordination": 4.0, "bond_A": 1.969, "bader_charge_e": 1.27, "anions": ["8 O on 4 cations at 1.97 Å, -1.27 e"]}, "layers_of_cations_from_the_top": {"coordination": [3.6, 4.0, 4.0, 4.0, 4.0, 3.1], "bond_A": [1.956, 1.98, 1.971, 1.971, 1.972, 2.015], "bader_charge_e": [1.18, 1.25, 1.27, 1.27, 1.27, 0.97]}, "spacings_between_them_A": [2.477, 2.621, 2.608, 2.609, 2.602], "their_changes_from_the_crystal's_percent": [-4.7, 0.8, 0.3, 0.4, 0.1], "each_face's_anions_and_any_foreign_ones_inside": {"top": ["1 N on 4 cations at 1.90 Å, -1.48 e", "1 NH3 on 1 cation at 2.11 Å, +0.06 e", "3 O on 4 cations at 1.97 Å, -1.27 e", "1 O of a peroxide on 0 cations, +0.01 e", "1 O of a peroxide on 1 cation at 2.17 Å, +0.04 e", "1 OH on 1 cation at 1.99 Å, -0.72 e"], "bottom": ["1 O on 3 cations at 1.97 Å, -1.26 e", "2 OH on 3 cations at 2.10 Å, -0.66 e", "1 OH2 on 0 cations, -0.04 e"]}, "cell_A": [[6.461, 0.0, 0.0], [3.231, 5.596, 0.0], [0.0, 0.0, 33.6]], "fractional_positions": {"H": "0.2521 0.5714 0.7921; 0.8178 0.8298 0.7796; 0.7480 0.2836 0.7763; 0.9155 0.4106 0.7754; 0.6248 0.5703 0.7639; 0.3179 0.0081 0.7636; 0.0332 0.8782 0.7610; 0.2438 0.4574 0.7500; 0.3685 0.3503 0.2665; 0.3682 0.7747 0.2664; 0.6737 0.4092 0.2540; 0.6114 0.4394 0.2079", "N": "0.1423 0.5390 0.7746; 0.7774 0.4039 0.7617; 0.9571 0.7701 0.7603; 0.6892 0.1451 0.6835", "O": "0.3329 0.8556 0.7575; 0.1626 0.1680 0.6805; 0.6745 0.6593 0.6804; 0.1830 0.6537 0.6801; 0.3454 0.3207 0.6036; 0.3426 0.8259 0.6027; 0.8382 0.3260 0.6017; 0.8438 0.8216 0.6017; 0.1785 0.6554 0.5252; 0.1762 0.1584 0.5249; 0.6750 0.1580 0.5245; 0.6748 0.6580 0.5245; 0.8442 0.8237 0.4486; 0.3419 0.8251 0.4467; 0.8441 0.3236 0.4466; 0.3422 0.3243 0.4466; 0.6777 0.6599 0.3703; 0.6779 0.1550 0.3702; 0.1746 0.6591 0.3697; 0.1781 0.1573 0.3675; 0.3464 0.3300 0.2946; 0.3463 0.8169 0.2946; 0.8283 0.3323 0.2936; 0.5381 0.4766 0.2338", "Zn": "0.8293 0.3281 0.7004; 0.3405 0.8315 0.6984; 0.8470 0.8185 0.6984; 0.3587 0.3105 0.6855; 0.6876 0.1492 0.6247; 0.6770 0.6572 0.6218; 0.1677 0.1592 0.6208; 0.1748 0.6599 0.6205; 0.3450 0.3223 0.5450; 0.3430 0.8249 0.5439; 0.8410 0.3249 0.5435; 0.8423 0.8244 0.5433; 0.1795 0.6555 0.4667; 0.1765 0.1579 0.4664; 0.6747 0.1601 0.4661; 0.6751 0.6565 0.4660; 0.8435 0.8246 0.3907; 0.3431 0.8253 0.3881; 0.3433 0.3243 0.3879; 0.8445 0.3240 0.3879; 0.1118 0.6908 0.3121; 0.7111 0.6665 0.3119; 0.7114 0.1151 0.3119; 0.1591 0.1672 0.3090"}}, "notes_on_the_results": {"doubts": ["By formal charges, the crystal's polarisation and any moved ions leave over 11 μC/cm² on each face. So its energy and stress include those of the field and the changed polarisation throughout it, and aren't its faces' own.", "The bare film that its change counts from is only metastable, 0.14 J/m² over one that has left the phase, in r²SCAN+rVV10.", "Some of its molecules are on no cation, and can turn at little cost, so its levels and the vacuum's step are those of just one of many nearly tied arrangements."]}, "run_times": ["a crystal's r²SCAN+rVV10 relaxation in VASP, with steps from PET-MAD (4 atoms): 283 s on 8 vCPUs (AMD EPYC).", "a search of the faces with the learned potential PET-MAD, 5 runs (12 to 64 atoms): 183 to 1,299 s each on 16 vCPUs (AMD EPYC, Intel Xeon).", "a film's r²SCAN+rVV10 relaxation in VASP, with steps from PET-MAD, 36 runs (64 atoms): 802 to 4,105 s each on 32 vCPUs (AMD EPYC, Intel Xeon).", "relaxations with the learned potential PET-MAD, 2 runs (12 to 64 atoms): 30 to 62 s each on 8 vCPUs (AMD EPYC).", "a film's single points in VASP, in r²SCAN+rVV10, r²SCAN, PBEsol and the LDA, with Bader's charges by critic2 (64 atoms): 2,398 s on 32 vCPUs (AMD EPYC).", "a film's r²SCAN+rVV10 single point in VASP, as a triplet (64 atoms): 2,288 s on 32 vCPUs (AMD EPYC).", "a film's one-shot HSE06 single point in VASP, after one in r²SCAN+rVV10 (64 atoms): 1,656 s on 32 vCPUs (AMD EPYC).", "a crystal's single points in VASP, in r²SCAN+rVV10, r²SCAN, PBEsol and the LDA, with Bader's charges by critic2 (16 atoms): 358 s on 16 vCPUs (Intel Xeon).", "a crystal's one-shot HSE06 single point in VASP, after one in r²SCAN+rVV10 (16 atoms): 521 s on 16 vCPUs (AMD EPYC).", "a crystal's single points in VASP, in r²SCAN+rVV10, r²SCAN, PBEsol and the LDA, with Bader's charges by critic2, 2 runs (4 atoms): 164 to 258 s each on 8 vCPUs (AMD EPYC).", "a crystal's one-shot HSE06 single point in VASP, after one in r²SCAN+rVV10 (4 atoms): 370 s on 8 vCPUs (AMD EPYC).", "a film's r²SCAN+rVV10 relaxation in VASP, with steps from PET-MAD, 10 runs (12 atoms): 324 to 2,549 s each on 8 vCPUs (AMD EPYC, Intel Xeon).", "a film's single points in VASP, in r²SCAN+rVV10, r²SCAN, PBEsol and the LDA, with Bader's charges by critic2 (12 atoms): 905 s on 8 vCPUs (AMD EPYC).", "a film's r²SCAN+rVV10 single point in VASP, as a triplet (12 atoms): 965 s on 8 vCPUs (AMD EPYC).", "a molecule's r²SCAN+rVV10 relaxation in VASP, and its single points in the other functionals (4 atoms): 344 s on 16 vCPUs (Intel Xeon)."]}